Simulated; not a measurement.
{"formula": "Pb3O4", "space_group": "P4_2/mbc", "property": "point defect", "of": {"defect": "Pb vacancy", "site": ["Pb", "8h", 0.1453, 0.1641, 0]}, "method": {"name": "r²SCAN supercell at one k-point, searched from several starting structures in PBEsol, corrected for its size, and set against HSE06's band edges", "program": "VASP 6.6.1, with our DFT code for the band edges and the permittivity, and pydefect 0.10.1 for the correction", "known_error": "This sort of defect wasn't checked systematically, but donors' levels deeper than 0.1 eV were 0.4 eV from measured ones on average, and anion vacancies' 0.6 eV; formation energies were 0.5 eV off for Schottky and Frenkel pairs, nearly all in halides, and a like calculation of neutral oxygen vacancies was 0.8 eV off."}, "notes": ["Charges from +2 to −2 were calculated, in a supercell of 56 atoms whose images lie 11.1 Å apart. There, at one mean-value k-point, away from Γ, VASP relaxed 18 defect structures with PBEsol, and then, with r²SCAN, the best at each charge that the defect held. A relaxation stops, often at its first step in the second functional, once it is predicted to gain under 4 meV more in the first or 8 meV in the second, and that gain is counted. One that runs out of steps may have up to 50 meV left. The size correction (after Kumagai and Oba) uses a static permittivity of 14.4 to 16.2 by axis.", "The remaining notes are on the crystal's structure and ground state.", "The gap in r²SCAN is typically 20 to 30% too narrow, by our tests."], "caution": "Some of these results are doubtful; see the notes after them.", "structure": {"cell": {"a": 8.902, "c": 6.631}, "sites": [["Pb", "4d", 0, 0.5, 0.25], ["Pb", "8h", 0.1453, 0.1641, 0], ["O", "8g", 0.3289, 0.8289, 0.25], ["O", "8h", 0.0945, 0.6342, 0]], "relaxed_in": "r²SCAN", "starting_structure": "a measured one from the Crystallography Open Database"}, "values": {"host_band_gap_eV": 2.09, "stable_charges": null, "transition_levels": [{"charges": "+1/0", "above_valence_band_eV": null, "below_conduction_band_eV": null}, {"charges": "0/-2", "above_valence_band_eV": null, "below_conduction_band_eV": null}], "formation_energy_with_fermi_level_at_valence_band_top_eV": {"+2": 3.14, "+1": 2.88, "0": null, "-2": 4.87}, "formation_energy_with_fermi_level_in_mid_gap_eV": 2.78, "growth_for_these_energies": {"chemical_potentials_from_elements_at_0_K_eV": {"Pb": -1.82}, "in_equilibrium_with": ["solid PbO from the Materials Project"]}, "unpaired_electrons": {"+1": 1, "0": 0, "-2": 0}}, "ground_state": {"method": "r²SCAN", "program": "our DFT code", "energy_above_hull_meV_per_atom": 0, "magnetic_order": "none"}, "notes_on_the_results": {"notes": ["Aligned by the mean electrostatic potential, HSE06's valence-band top lies 0.36 eV below r²SCAN's, and its conduction-band bottom 0.22 eV above r²SCAN's, whose gap is 1.50 eV with the supercell's settings. These values leave out spin–orbit coupling, which narrows the ground state's gap by 0.04 eV. Unless it is said below, a deep level stays put while those edges move, so its depth changes by that edge's shift.", "At a charge of +1, with one unpaired electron and 95% of the atoms' spin on two O, one O atom nearby moves 1.3 Å, and then has 1 O at 1.33 Å, while one other O atom moves 0.8 Å. At a charge of −2, its 3 nearest O (at first 2.23 to 2.33 Å away) move about 0.15 Å outwards.", "At a charge of 0 it or the atoms near it can rearrange, but the best such structure that was found misses being stable by 0.43 eV where it comes nearest: one O atom nearby moves 1.2 Å, and then has 1 O at 1.48 Å, while 2 other O atoms move 0.7 to 0.9 Å.", "By these energies the crystal can't form from O₂ at 1000 K and 1 bar (−1.10 eV for O), so the growth that needs the least of that gas is taken, whether or not it is the best.", "The following capture's numbers are only for information, and aren't settled, since the energy of one of its two charges isn't. At a charge of 0 the defect can capture a hole from the valence-band top, which frees 1.09 eV. The atoms then move, by 6.3 amu^½ Å in mass-weighted distance, and give 0.87 eV to phonons, so the emission peaks at 0.22 eV. Of that relaxation, 0.20 eV is the correction for the cell's size, mostly for the ions' polarisation beyond it. The motion and its forces are only those within the cell. By the forces that set off that motion, the phonons' mean energy is 48 meV, and so the Huang–Rhys factor is 18. That makes the band 0.48 eV wide at half its height in the cold, and 0.57 eV at 300 K. The two states' parabolas cross 0.01 eV up, which is the classical barrier to capture without light. Any error in HSE06's gap passes into these energies. This capture is at the level (+1/0), 1.09 eV above the valence-band top and 1.00 eV below the conduction-band bottom. That isn't among the levels above, since the state at a charge of 0 misses being stable by 0.43 eV where it comes nearest. In that state, one O atom nearby moves 1.2 Å, and then has 1 O at 1.48 Å, while 2 other O atoms move 0.7 to 0.9 Å.", "At a charge of +2 at least one starting structure didn't settle, or rearranged the whole cell, and is left out. It didn't settle on every site, so a lower one may have been missed.", "These further numbers aren't settled. A state at a charge of −1 isn't counted, since a carrier might trap itself more deeply. If it is counted, then by r²SCAN's own states, at +2, +1, 0, −1 and −2, the metastable (−1/−2) lies 0.25 eV above the valence-band top, and (+1/−2) lies 0.66 eV above the valence-band top. A carrier in a wide orbital is counted from its band edge there, and moves with it from r²SCAN to HSE06. The energy of so spread a hole depends on the cell. At its one k-point, the perfect crystal's highest filled level lies 0.06 eV below the valence-band top.", "The closed shell at a charge of 0 came out unstable beside a stable open one, from whose structure it wasn't started. So a lower form or spin of it may have been missed, and its energy and levels aren't settled. Two or more of the vacancy's holes can bond the anions around it in many ways, and the search began from few of those. In our tests on cations' vacancies a wider one lowered some states by over 1 eV, and changed the stable charges of 25 of 38, mostly by adding a positive one low in the gap. So at the charges that hold that many holes the energy may be too high, and a stable charge or a level may be missing or wrong. A charge of −1 may be stable too, since there is only a bound on its energy.", "These numbers aren't settled, and are only for information. The charges that came out stable are +1 and −2. With the Fermi level at the valence-band top, the formation energy came out at 3.97 eV at a charge of 0. Counted from the valence-band top, the runs put the level (+1/−2) at 0.66 eV.", "At a charge of +2, where it isn't stable, the last carriers may be the band's own, which only so small a cell holds near the defect. Only the nearest neighbours are listed, so longer bonds may be left out."]}, "run_times": {"this_property": ["Our DFT code, r²SCAN single point (28 atoms, 16 k-points): 15 s on 4 vCPUs (Intel Xeon 6975P-C).", "Our DFT code, HSE06 single point (28 atoms, 16 k-points): 82 s on 16 vCPUs (AMD EPYC).", "Our DFT code, r²SCAN single point with band energies (28 atoms, 54 k-points, bands at 4 k-points): 45 s on 4 vCPUs (Intel Xeon Platinum 8375C).", "Our DFT code, r²SCAN DFPT Γ-point phonons, permittivity and Born charges with their ground state (28 atoms, 36 k-points, further k-points of its own for the field's response): 6.3 min on 4 vCPUs (Intel Xeon 6975P-C).", "pydefect, finite-size charge corrections, 19 runs: 1 to 3 s each on 4 vCPUs, summing to 40 s.", "Its runs, timed or not, include those on the perfect crystal, and any on an element, but not those behind its hull of competing phases."]}}